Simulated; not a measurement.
{"formula": "Nb4AuZnC2", "space_group": "P-6m2", "property": "Mössbauer parameters", "of": {"nucleus": "197Au"}, "method": {"name": "r²SCAN", "program": "dft", "known_error": "Those of linear gold(I) were 11 to 38% too small, and those of square-planar gold(III) up to 1.9 mm/s off, most of all where the measured one is near zero."}, "notes": ["Spin–orbit coupling is left out, which can move the gradients at and beside Au. In our tests it moved some heavy elements' by next to nothing, and Bi's in Bi₂Se₃ by over half.", "The line was fitted to shifts from −1.47 to +2.45 mm/s, so one outside that range may be further off."], "values": {"sites": {"Au": {"isomer_shift_mm_per_s": null, "quadrupole_splitting_mm_per_s": -4.03, "Vzz_1e21_V_per_m2": -38.0, "asymmetry": 0, "Vzz_axis": "along c"}}}, "structure": {"cell": {"a": 3.151, "c": 13.733}, "sites": [["Nb", "2g", 0, 0, 0.3395], ["Nb", "2h", "1/3", "2/3", 0.1654], ["Au", "1a", 0, 0, 0], ["Zn", "1d", "1/3", "2/3", 0.5], ["C", "2i", "2/3", "1/3", 0.253]], "relaxed_in": "r²SCAN", "starting_structure": "a calculated one from the Open Quantum Materials Database"}, "ground_state": {"method": "r²SCAN", "program": "dft", "energy_above_hull_meV_per_atom": 52, "magnetic_order": "none"}, "notes_on_the_results": {"notes": ["The parameters are for atoms at rest. Velocities are for the γ ray of 77.3 keV. The splitting has the sign of eQVzz, for the ground level's tabulated quadrupole moment Q of +547 mb (Stone, IAEA, INDC(NDS)-0833, 2021).", "At Au the isomer shift comes out as +4.37 mm/s.", "By Löwdin's projections in the DFT code, Au's d orbitals hold 9.56 electrons, and dxy + dx²−y² − (dxz + dyz)/2 − dz² is +0.09, with z along the axis of Vzz. These counts move charge from anions to cations, so they compare only between sites with like neighbours, and to about 0.03 electron. A positive imbalance makes Vzz more positive, but uneven p orbitals, which aren't counted, often outweigh it.", "The isomer shift is against a source in Pt, from the density at the nucleus by a straight line that is fitted to the measured shifts of 12 sites. It misses those by nearly a fifth of their range, so the shift isn't given as a value."]}, "run_times": {"this_property": ["r²SCAN single point with electric field gradients (8 atoms, 4,056 k-points): 1.9 min on 4 vCPUs (Intel Xeon).", "r²SCAN single point with electric field gradients on a coarser k-mesh as a check (8 atoms, 2,000 k-points): 19 s on 4 vCPUs (Intel Xeon).", "r²SCAN single point (8 atoms, 1,024 k-points): 23 s on 4 vCPUs (AMD EPYC).", "Together these used 10 vCPU-minutes."]}}